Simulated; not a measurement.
{"material": "amorphous Al₅₂B₃₉Si₉ oxynitride with 43% N", "family": "silicate glasses and oxynitrides", "design": {"base": "Al", "second": "B", "second_percent": 39, "third": "Si", "third_percent": 9, "fourth": null, "fourth_percent": 0, "nitrogen": 43}, "nominal_atomic_percent": {"Al": 22.89, "B": 17.17, "N": 24.07, "O": 31.91, "Si": 3.96}, "method": "One cell of this glass, which learned potentials quenched from the melt and DFT then relaxed. One cell's values scatter about the glass's. Springs kept the hot anions from pairing. So fast a quench leaves more disorder than a real glass has, and the composition may really crystallise or unmix. VASP then calculated the cells in r²SCAN+rVV10 at one k-point, without spin. A cell counts as relaxed if no force is over 0.15 eV/Å. A learned potential proposes how the ions follow a strain or a field, and directions in which it slides are pinned. That can leave one cell's modulus a fifth too high. The moduli are Voigt's averages, an upper bound. Neighbours are counted within 1.32 times the cation's usual distance to its three nearest anions, and their means are over the cations. The mean bond length averages each kind of bond's median. The formation energy is from the elements' crystals and molecules, whose runs had their own cutoff and k-meshes, with no correction. The electrons' responses are plain r²SCAN's. The spectrum is of independent electrons on a finer mesh, with the empty bands raised by HSE06's shift. Tauc's line is fitted where α is 30,000 to 200,000 per cm, and no gap is given where it ends well below the cells' lowest transitions. The index is at 633 nm, from ε∞ in a finite field, with that spectrum's dispersion.", "check_against_measurements": {"summary": "Against measurements on dense films and bulk glasses of oxides and oxynitrides, this method's mean error, and its root-mean-square error in a change, were: density 1% low and 5% (45 cases); Young's modulus 18% low and 21% (29 cases); index 1% high and 3% (34 cases); dielectric constant κ 3% low and 37% (76 cases); Tauc gap 13% low and 23% (31 cases, and 1 with no value). Over amorphous materials of all sorts, they were 1% high and 2% for 50 bond lengths, and 1% high and 13% for 53 coordination numbers. No formation energy or thermal conductivity was compared.", "properties": {"density": {"bar": "met", "least_change_taken_as_resolved": "12%"}, "Young's modulus": {"bar": "missed, with an error in a change of 21% (23% among films), against a bar of 11% and 64% for predicting no change", "least_change_taken_as_resolved": "26%"}, "refractive index": {"bar": "missed, with an error in a change of 4.1% among films, against a bar of 3.5% and 19% for predicting no change", "least_change_taken_as_resolved": "7%"}, "dielectric constant κ": {"bar": "missed, with an error in a change of 37% (45% among films), against a bar of 15% and 90% for predicting no change", "least_change_taken_as_resolved": "45%"}, "Tauc gap": {"bar": "missed, with an error in a change of 23%, against a bar of 9% and 39% for predicting no change", "least_change_taken_as_resolved": "26%"}, "mean bond length": {"bar": "missed, with an error in a change of 2.7% among films, against a bar of 2% and 22% for predicting no change", "least_change_taken_as_resolved": "4%"}, "mean coordination number": {"bar": "missed, with an error in a change of 13% (15% among films), against a bar of 10% and 69% for predicting no change", "least_change_taken_as_resolved": "17%"}}}, "caution": "Some of these results are doubtful; see the notes after them.", "atoms_in_the_cell": {"Al": 23, "B": 17, "N": 24, "O": 32, "Si": 4}, "density_g_per_cm3": 2.758, "youngs_modulus_gpa": 145.677, "mean_coordination": 3.818, "mean_bond_length_angstrom": 1.704, "formation_energy_ev_per_atom": -2.083, "bulk_modulus_gpa": 106.716, "shear_modulus_gpa": 57.241, "failures": [], "structure_from_the_learned_potential": {"cubic_cell_side_angstrom": 10.198, "positions_angstrom": {"Al": [[1.047, 1.627, 8.564], [1.427, 3.004, 0.965], [7.733, 6.779, 4.599], [5.476, 5.619, 0.958], [0.301, 6.995, 6.151], [6.826, 2.764, 7.757], [6.731, 2.101, 4.071], [6.31, 9.638, 2.876], [9.167, 0.393, 4.438], [2.998, 7.202, 9.61], [4.372, 2.432, 1.793], [1.278, 9.849, 2.283], [9.142, 2.188, 2.581], [4.177, 5.687, 7.045], [5.243, 7.741, 8.511], [10.155, 6.742, 3.07], [4.045, 0.588, 4.372], [9.93, 7.809, 9.218], [9.507, 4.724, 8.044], [1.646, 3.828, 3.482], [7.213, 5.752, 9.062], [1.586, 9.125, 4.666], [2.306, 8.287, 7.075]], "B": [[7.749, 4.609, 3.513], [8.374, 9.851, 0.718], [4.571, 7.458, 2.567], [7.819, 1.78, 10.026], [9.874, 9.481, 6.894], [6.902, 3.931, 5.55], [3.121, 0.926, 6.719], [6.877, 3.664, 1.331], [6.247, 8.511, 4.842], [8.491, 5.686, 1.494], [0.13, 2.698, 5.1], [8.616, 0.564, 7.883], [7.116, 8.859, 6.987], [0.734, 5.977, 0.472], [6.216, 8.257, 0.822], [2.856, 4.735, 0.087], [9.958, 0.605, 0.296]], "N": [[1.353, 3.258, 5.266], [9.508, 9.384, 0.024], [7.4, 5.025, 0.72], [7.279, 4.994, 4.862], [6.267, 7.239, 10.108], [3.808, 5.746, 0.132], [8.34, 9.654, 7.024], [0.474, 5.407, 6.813], [0.486, 3.258, 8.093], [9.753, 6.343, 1.175], [0.909, 1.386, 0.209], [8.649, 1.124, 0.884], [7.833, 1.472, 8.633], [7.528, 3.308, 2.789], [3.492, 7.193, 7.835], [6.876, 7.904, 5.914], [1.458, 4.771, 0.393], [6.605, 2.684, 5.863], [9.185, 2.197, 4.706], [8.384, 5.73, 2.934], [1.927, 7.533, 5.439], [5.048, 8.671, 1.763], [2.791, 1.506, 7.98], [0.398, 8.327, 7.516]], "O": [[5.243, 6.324, 2.526], [3.891, 1.534, 5.794], [0.768, 8.377, 3.129], [2.762, 2.988, 2.346], [3.496, 7.588, 3.387], [2.5, 0.087, 3.652], [10.088, 0.591, 2.909], [0.076, 9.721, 5.477], [3.837, 5.616, 5.291], [7.518, 0.509, 3.691], [5.206, 3.002, 8.307], [8.886, 6.387, 8.766], [1.645, 5.636, 3.558], [5.766, 6.008, 7.892], [9.446, 7.108, 4.775], [3.997, 8.765, 9.59], [7.78, 4.257, 8.064], [1.256, 7.076, 9.886], [3.174, 3.315, 9.982], [6.94, 2.661, 0.31], [5.148, 1.548, 3.27], [0.306, 3.297, 2.389], [7.196, 9.297, 1.202], [2.615, 9.862, 6.34], [5.407, 3.838, 1.532], [5.311, 9.508, 4.537], [10.053, 0.588, 7.714], [4.31, 0.966, 0.824], [6.88, 8.1, 3.627], [3.058, 4.191, 7.427], [6.163, 9.081, 7.908], [2.375, 9.286, 1.11]], "Si": [[3.885, 9.631, 0.767], [1.392, 4.032, 6.886], [3.646, 2.898, 8.418], [2.814, 6.519, 4.44]]}}, "structure_relaxed_by_dft": {"cubic_cell_side_angstrom": 10.204, "positions_angstrom": {"Al": [[1.04, 1.631, 8.555], [1.425, 3.01, 0.951], [7.752, 6.776, 4.585], [5.471, 5.608, 0.957], [0.295, 7.006, 6.16], [6.827, 2.752, 7.783], [6.732, 2.107, 4.079], [6.334, 9.624, 2.871], [9.183, 0.392, 4.411], [3.002, 7.205, 9.62], [4.377, 2.436, 1.802], [1.292, 9.849, 2.317], [9.153, 2.2, 2.582], [4.175, 5.679, 7.043], [5.232, 7.742, 8.509], [10.162, 6.75, 3.073], [4.067, 0.58, 4.377], [9.935, 7.814, 9.233], [9.515, 4.73, 8.033], [1.647, 3.829, 3.475], [7.216, 5.769, 9.051], [1.581, 9.145, 4.701], [2.305, 8.282, 7.094]], "B": [[7.781, 4.609, 3.522], [8.383, 9.869, 0.725], [4.576, 7.464, 2.559], [7.815, 1.786, 10.046], [9.866, 9.472, 6.919], [6.947, 3.947, 5.601], [3.131, 0.912, 6.737], [6.884, 3.68, 1.336], [6.257, 8.495, 4.841], [8.49, 5.706, 1.485], [0.132, 2.695, 5.114], [8.609, 0.537, 7.922], [7.101, 8.847, 6.995], [0.728, 6.005, 0.482], [6.221, 8.267, 0.806], [2.84, 4.75, 0.089], [9.958, 0.62, 0.298]], "N": [[1.362, 3.262, 5.254], [9.511, 9.404, 0.025], [7.39, 5.043, 0.717], [7.34, 4.992, 4.883], [6.273, 7.264, 10.082], [3.804, 5.748, 0.15], [8.339, 9.607, 7.102], [0.499, 5.427, 6.83], [0.474, 3.253, 8.059], [9.741, 6.381, 1.159], [0.897, 1.404, 0.185], [8.649, 1.143, 0.907], [7.83, 1.451, 8.663], [7.532, 3.312, 2.792], [3.496, 7.183, 7.845], [6.893, 7.897, 5.911], [1.444, 4.793, 0.401], [6.625, 2.693, 5.877], [9.204, 2.186, 4.692], [8.402, 5.732, 2.928], [1.931, 7.54, 5.449], [5.047, 8.677, 1.751], [2.795, 1.5, 7.99], [0.41, 8.33, 7.53]], "O": [[5.277, 6.342, 2.517], [3.927, 1.502, 5.817], [0.774, 8.378, 3.14], [2.764, 2.987, 2.341], [3.492, 7.577, 3.375], [2.507, 0.085, 3.681], [10.109, 0.591, 2.89], [0.041, 9.713, 5.475], [3.828, 5.618, 5.292], [7.524, 0.508, 3.692], [5.206, 3.004, 8.324], [8.899, 6.388, 8.748], [1.635, 5.639, 3.559], [5.76, 5.995, 7.889], [9.466, 7.099, 4.771], [3.985, 8.778, 9.59], [7.785, 4.257, 8.053], [1.267, 7.116, 9.919], [3.141, 3.321, 9.978], [6.943, 2.688, 0.301], [5.147, 1.561, 3.28], [0.308, 3.303, 2.382], [7.2, 9.307, 1.202], [2.596, 9.861, 6.351], [5.4, 3.843, 1.542], [5.32, 9.496, 4.522], [10.051, 0.582, 7.724], [4.347, 0.979, 0.814], [6.906, 8.096, 3.615], [3.061, 4.19, 7.431], [6.096, 9.098, 7.86], [2.382, 9.346, 1.122]], "Si": [[3.895, 9.652, 0.757], [1.39, 4.036, 6.868], [3.643, 2.896, 8.428], [2.801, 6.525, 4.439]]}}, "notes_on_the_results": {"known_limit": "Over the 6 cells of amorphous Al₅₂B₃₉Si₉ oxynitride with 43% N, 8 of the 103 B atoms have only two neighbours. The learned potential's fast quench often leaves such atoms, so boron's coordination here, and the properties that depend on it, needn't be a real glass's."}, "run_times": ["melt and quench on the learned potential PET-MAD-S 1.6 (with VASP's single points, to correct its pressure), 6 runs (100 to 102 atoms): 3,435 to 3,526 s each on 4 vCPUs (Intel Xeon).", "r²SCAN+rVV10 relaxation in VASP, 6 runs (100 to 102 atoms): 202 to 524 s each on 16 vCPUs (AMD EPYC, Intel Xeon).", "r²SCAN response to a field in VASP, 4 runs (100 to 102 atoms): 673 to 1,250 s each on 16 vCPUs (AMD EPYC).", "r²SCAN+rVV10 force constants in VASP, 4 runs (100 to 102 atoms): 754 to 1,051 s each on 16 vCPUs (AMD EPYC).", "r²SCAN+rVV10 elastic constants in VASP, 6 runs (100 to 102 atoms): 733 to 951 s each on 16 vCPUs (AMD EPYC, Intel Xeon).", "HSE06 levels in VASP, 4 runs (100 to 102 atoms): 105 to 126 s each on 16 vCPUs (AMD EPYC, Intel Xeon).", "r²SCAN optical spectrum in VASP, 4 runs (100 to 102 atoms): 297 to 592 s each on 16 vCPUs (AMD EPYC, Intel Xeon)."]}